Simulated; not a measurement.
{"molecule": "MoCl3(NEt2)", "what": "The cross section and rate for the ionisation of trichloro(diethylamido)molybdenum by electrons, with its polarisability, in the gas", "formula": "C4H10Cl3MoN", "ligands": {"NEt2": "diethylamido"}, "about": "Each species is calculated as one molecule in vacuum, in its lowest form found. Molecules are chosen to fill series, and some have never been made.", "series": ["The ions of MCl3(NEt2), in the gas", "The ions of MoCl3X, in the gas"], "method": {"structure": "The lowest form found of the neutral, a triplet, from starts that the learned potential OrbMol-v2 proposed. It was relaxed in ωB97X-D3(BJ), in PySCF.", "cross_section": "The binary-encounter-Bethe (BEB) model of Kim and Rudd (Phys. Rev. A 50, 3954), a formula with no fitted constant, on the binding and kinetic energies of Hartree–Fock orbitals from PySCF 2.15.1. Those are in def2-TZVP. The level with the largest share (56%) of the orbital that ωB97X-D3(BJ)'s ion lacks is moved to ωB97M-V's vertical ionisation energy, as is any that lies above that, and the others keep Hartree–Fock's energies, which are often too deep. The rates depend strongly on those levels, so they're rougher than the peak. It's the total over all the ions that a collision gives, but leaves out excitation followed by autoionisation. Orbitals of like energies are listed together. Atoms beyond Ne have that basis uncontracted, and SBKJC core potentials, after Huo and Kim (Chem. Phys. Lett. 319, 576). Ionisation from those cores is left out.", "on_G₀W₀'s_levels": "The same sum, on ωB97X-D3(BJ)'s orbitals in that basis, with their binding energies from PySCF's G₀W₀ (density-fitted, by analytic continuation), and with no level moved. Each estimates a band of the photoelectron spectrum, without spin–orbit coupling, though beyond about 20 eV a real band often breaks up into satellites. Levels that DFT puts deeper than 40 eV only keep DFT's energies, and are marked so. A level's make-up is Löwdin's, in the free atoms' orbitals. Each spin has levels of its own, which only roughly stand for the ion's multiplets.", "dipole_and_polarisability": "ωB97M-V without its VV10 term, in PySCF, with all electrons in x2c-TZVPPall and diffuse functions. The polarisability is the electronic part alone, from the dipole in small static fields."}, "checks_against_measurements": ["On 1 measured peak cross section of a transition metal's compound, BEB on Hartree–Fock's levels is off by 0.30 Å² (2.0%), but that is too few to judge. BEB on G₀W₀'s levels is off by 9.7%.", "The rates, and the cross sections away from the peak, aren't checked.", "On 23 measured first photoelectron bands of transition metals' compounds (mostly closed shells), G₀W₀ is off by a mean of 0.25 eV (2.6%) and at most 0.7 eV, which passes the limit of 5% that was set beforehand. Their deeper levels aren't checked.", "On 16 measured polarisabilities (of hydrides, halides, three metallocenes and OsO4), ωB97M-V is off by a mean of 0.31 Å³ (3.6%), which passes the limit of 6% that was set beforehand, as do its trends. It had no case like this one, so this counts as unchecked."], "doubts": ["Some of these results are doubtful; see the notes after them."], "vertical_ionisation_energy_eV": {"ωB97M-V": 7.94, "PBE0-D3(BJ)": 7.72, "r²SCAN-D4": 7.45, "B2GP-PLYP-D3(BJ)": 7.96}, "Hartree–Fock_orbitals_[binding_eV,kinetic_eV,electrons]": [[9.8, 42.2, 1, "moved to the ionisation energy"], [11.0, 39.7, 2], [11.3, 36.8, 1], [11.6, 26.6, 1], [11.9, 24.4, 2], [12.6, 24.5, 4], [12.8, 24.7, 2], [13.1, 23.1, 1], [13.6, 27.1, 2], [13.8, 30.3, 3], [14.3, 29.5, 2], [14.3, 35.5, 3], [14.6, 30.8, 3], [15.1, 30.8, 2], [15.5, 33.3, 2], [15.6, 36.6, 1], [16.1, 31.8, 2], [16.5, 29.5, 2], [18.3, 29.7, 4], [18.8, 28.7, 2], [22.7, 37.4, 2], [24.1, 36.6, 2], [27.1, 39.3, 2], [28.7, 16.1, 4], [29.1, 21.0, 2], [29.2, 30.3, 2], [33.7, 47.2, 2], [50.9, 50.5, 2], [51.7, 49.9, 1], [55.4, 50.0, 3], [83.1, 33.2, 1], [86.3, 32.8, 1], [306.7, 435.9, 8], [424.8, 601.9, 2]], "BEB_cross_section_Å²": {"8 eV": 0.00516, "10 eV": 0.2, "12 eV": 0.533, "15 eV": 2.65, "20 eV": 8.28, "30 eV": 16.5, "50 eV": 23.4, "70 eV": 25.0, "100 eV": 24.5, "200 eV": 19.5, "500 eV": 11.4, "1000 eV": 6.93}, "its_peak": {"eV": 76, "Å²": 25.1}, "BEB_rate_coefficient_for_Maxwellian_electrons_m³_per_s": {"kT = 2 eV": {"value": 4.8e-16, "with_the_methods'_highest_and_lowest_ionisation_energies": [4.8e-16, 5.6e-16]}, "kT = 3 eV": {"value": 4.1e-15, "with_the_methods'_highest_and_lowest_ionisation_energies": [4.1e-15, 4.4e-15]}, "kT = 5 eV": {"value": 2.9e-14, "with_the_methods'_highest_and_lowest_ionisation_energies": [2.9e-14, 3e-14]}, "kT = 10 eV": {"value": 1.6e-13, "with_the_methods'_highest_and_lowest_ionisation_energies": [1.6e-13, 1.6e-13]}}, "on_G₀W₀'s_levels": {"G₀W₀_levels_[binding_eV,kinetic_eV,electrons,make-up]": [[8.1, 49.7, 1, "48% Mo 4d, 40% Cl 3p"], [8.6, 50.0, 1, "55% Mo 4d, 39% Cl 3p"], [9.9, 39.4, 2, "42% N 2p, 32% Cl 3p"], [10.7, 25.0, 1, "97% Cl 3p"], [11.0, 24.7, 2, "96% Cl 3p"], [11.4, 25.2, 2, "89% Cl 3p"], [11.7, 25.5, 4, "83% Cl 3p"], [12.2, 25.0, 1, "69% Cl 3p"], [12.4, 29.1, 2, "53% Cl 3p"], [12.7, 29.5, 4, "61% Cl 3p"], [12.7, 31.3, 1, "32% C 2p, 26% Cl 3p"], [13.1, 27.5, 2, "74% Cl 3p"], [13.1, 35.7, 3, "40% C 2p, 20% H 1s"], [13.6, 31.6, 2, "48% C 2p, 26% H 1s"], [14.0, 30.2, 2, "48% C 2p, 34% H 1s"], [14.3, 32.9, 2, "56% C 2p, 24% H 1s"], [14.8, 32.3, 2, "56% C 2p, 22% H 1s"], [15.2, 30.4, 2, "53% C 2p, 25% H 1s"], [16.7, 30.0, 4, "55% C 2p, 20% H 1s"], [17.1, 28.8, 2, "54% C 2p, 20% H 1s"], [20.1, 38.1, 2, "28% H 1s, 26% C 2p"], [21.4, 37.6, 2, "37% C 2s, 31% H 1s"], [23.7, 40.3, 2, "44% C 2s, 27% H 1s"], [24.0, 16.3, 4, "93% Cl 3s"], [24.4, 18.0, 1, "76% Cl 3s"], [24.7, 23.6, 1, "54% Cl 3s, 22% C 2s"], [25.0, 28.6, 1, "34% C 2s, 33% Cl 3s"], [25.2, 34.4, 1, "49% C 2s, 21% H 1s"], [28.5, 47.6, 2, "40% N 2s, 29% C 2s"], [46.3, 50.1, 3, "97% Mo 4p", "DFT's"], [47.9, 50.0, 3, "98% Mo 4p", "DFT's"], [74.2, 33.2, 2, "97% Mo 4s", "DFT's"], [280.7, 435.5, 8, "99% C 1s", "DFT's"], [393.5, 601.4, 2, "100% N 1s", "DFT's"]], "BEB_cross_section_Å²": {"10 eV": 0.273, "12 eV": 1.15, "15 eV": 4.69, "20 eV": 11.5, "30 eV": 20.9, "50 eV": 28.3, "70 eV": 29.6, "100 eV": 28.6, "200 eV": 22.4, "500 eV": 13.0, "1000 eV": 7.82}, "its_peak": {"eV": 71, "Å²": 29.6}, "BEB_rate_coefficient_for_Maxwellian_electrons_m³_per_s": {"kT = 2 eV": 8e-16, "kT = 3 eV": 6.4e-15, "kT = 5 eV": 4.1e-14, "kT = 10 eV": 2.1e-13}, "agreement": "Its first level, at 8.05 eV, is 1% above ωB97M-V's vertical ionisation energy. Its peak is 18% above that on Hartree–Fock's levels, and its rate at kT = 3 eV is 56% above theirs."}, "in_ωB97M-V": {"dipole_moment_D": 5.7, "mean_polarisability_Å³": 21.6}, "atoms_in_ωB97X-D3(BJ)_Å": "Mo 0.000 0.000 0.000; Cl -0.562 1.921 -1.086; Cl -0.863 0.499 2.035; Cl 2.118 -0.592 0.591; C -3.490 -1.401 -0.037; C -2.153 -2.060 0.283; N -1.051 -1.463 -0.482; C -0.796 -2.061 -1.794; C 0.229 -1.249 -2.579; H -3.467 -0.340 0.252; H -4.303 -1.894 0.517; H -3.723 -1.462 -1.112; H -1.927 -1.962 1.353; H -2.176 -3.139 0.050; H -0.436 -3.094 -1.644; H -1.744 -2.118 -2.358; H 0.512 -1.774 -3.502; H -0.164 -0.262 -2.866; H 1.172 -1.121 -2.013", "notes_on_the_results": {"doubts": ["In the reference determinant of B2GP-PLYP-D3(BJ), MoCl3(NEt2)⁺ at the neutral's structure is a mixture of spins (⟨S²⟩ is 1.21, against 0.75 for a pure doublet), which makes B2GP-PLYP-D3(BJ) less sure."]}, "run_times": ["ωB97X-D3(BJ) relaxations of a neutral species, with its vibrations, and its single points in four functionals and with spin–orbit coupling, and its ions at that structure, its Hartree–Fock orbitals and its dipole in small fields, in PySCF (19 atoms): 4,343 s on 16 vCPUs (AMD EPYC).", "ωB97X-D3(BJ) single points of a neutral and its cation, with the neutral's Hartree–Fock orbitals and G0W0 levels, in PySCF (19 atoms): 333 s on 16 vCPUs (AMD EPYC)."]}